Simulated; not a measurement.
{"formula": "Ag3Sn0.75Sb0.25", "space_group": "Pmmn", "property": "random alloy", "of": {"alloy": "Ag3Sn1-xSbx", "x": 0.25}, "method": {"name": "r²SCAN on a special quasirandom cell of 64 atoms, at 0 K and without the entropy of mixing", "program": "The DFT code, and icet 4.0 for the arrangement", "known_error": "We have no test on such alloys, and in our tests on eight alloys of two metals, the mixing energy missed the measured or fitted one by 17 meV per atom on average, and by 48 in Cu–Au."}, "notes": ["Neither end member was found to have moments, and the cell was calculated without spin.", "The cell holds only 4 Sb atoms, so it is a rough stand-in for a random alloy.", "The distances are means over each shared site's 12 nearest atoms.", "The formation energy is relative to fcc Ag, grey Sn and rhombohedral Sb.", "r²SCAN puts grey tin, the reference for Sn, about 0.1 eV per atom too far below white tin, the metal (against the real difference in Mehl et al., arXiv:2010.07168). So a metal's formation energy can be about 0.1 eV too high for each Sn atom, as our fit to measured intermetallics also finds, with a wide scatter. That changes its energy above the hull only where elemental Sn is a competing phase."], "structure": {"origin_choice": 2, "cell": {"a": 4.822, "b": 6.04, "c": 5.213}, "sites": [["Ag", "2a", 0.25, 0.25, 0.1747], ["Ag", "4e", 0.25, 0.0006, 0.6619], [{"Sn": 0.75, "Sb": 0.25}, "2b", 0.25, 0.75, 0.1687]], "relaxed_in": "r²SCAN", "starting_structure": "one between the relaxed Ag3Sn and Ag3Sb, both begun in the structure of Ag3Sn, which is a measured one from the Crystallography Open Database"}, "values": {"mixing_energy_meV_per_atom": -2.4, "interaction_parameter_eV_per_shared_site": -0.051, "formation_energy_eV_per_atom": 0.023, "density_g_per_cm3": 9.69, "volume_Å3_per_atom": 18.98, "volume_above_vegards_law_percent": 0.0, "mean_nearest_neighbour_distances_Å": {"Ag–Sn": 2.99, "Ag–Sb": 3.02}}, "ground_state": {"method": "r²SCAN", "program": "dft", "energy_above_hull_meV_per_atom": 25}, "notes_on_the_results": {"notes": ["Among measured and predicted phases the hull is of Ag, SnSb (C2/m) and Sn, and lies 27 meV per atom below the end members in this structure, from which the mixing energy is taken.", "The mixing energy takes the end members on their usual meshes, and would be −1.4 meV per atom with them on the cell's own k-points. In our tests on small cells of metals, the k-points left errors of up to 4 meV per atom in the mixing energy.", "The structure is the supercell's average, in Ag3Sn's symmetry, and the atoms lie up to 0.04 Å from its sites. A learned potential took the relaxation's first steps, and DFT finished it."]}, "run_times": {"this_property": ["r²SCAN single point, 5 runs (8 atoms): from 6 s (200 k-points, light settings) to 15 s (200 k-points, spin-polarised, light settings) on 4 vCPUs, summing to 52 s.", "r²SCAN relaxation (8 atoms, 252 k-points, 6 steps): 12 s on 16 vCPUs (Intel Xeon).", "r²SCAN relaxation (8 atoms, 560 k-points, 5 steps): 16 s on 4 vCPUs (AMD EPYC 9R05).", "r²SCAN single point with band energies (8 atoms, 300 k-points, bands at 270 k-points): 24 s on 4 vCPUs (Intel Xeon Platinum 8375C).", "r²SCAN single point with density of states (8 atoms, 128 k-points, 1,024-point k-mesh for the density of states): 31 s on 4 vCPUs (Intel Xeon Platinum 8259CL).", "r²SCAN+SOC single point with density of states (8 atoms, 128 k-points, 1,024-point k-mesh for the density of states): 26 s on 16 vCPUs (Intel Xeon).", "The learned potential PET-MAD, first guess at the structure, which DFT may not use (8 atoms): 14 s on 4 vCPUs (AMD EPYC).", "r²SCAN single point, 5 runs (8 atoms): from 9 s (200 k-points, light settings) to 22 s (560 k-points) on 4 vCPUs (AMD EPYC), summing to 65 s.", "r²SCAN single point, 3 runs: from 22 s (8 atoms, 640 k-points) to 4.7 min (64 atoms, 80 k-points) on 16 vCPUs (AMD EPYC), summing to 5.5 min.", "r²SCAN relaxation, 2 runs: 8 s (8 atoms, 240 k-points, 5 steps) and 3.5 min (64 atoms, 36 k-points, 4 steps) on 16 vCPUs (AMD EPYC).", "r²SCAN single point with band energies, 2 runs (8 atoms, 300 k-points): 13 s (bands at 255 k-points) and 20 s (bands at 800 k-points) on 16 vCPUs (AMD EPYC).", "r²SCAN single point with band energies, 2 runs (8 atoms, 300 k-points): 12 s (bands at 31 k-points) and 14 s (bands at 48 k-points) on 4 vCPUs (AMD EPYC).", "The learned potential PET-MAD, relaxations of the shaken end members, with the choice of their supercell (64 atoms): 25 s on 4 vCPUs (AMD EPYC).", "icet and the learned potential PET-MAD, search for a special quasirandom structure, and its relaxation to start DFT from (64 atoms): 27 s on 4 vCPUs (AMD EPYC).", "Together these used 3.0 vCPU-hours.", "Of these, the runs added for a random alloy's supercell (methods run: r²SCAN, a learned potential) used 2.9 vCPU-hours.", "A calculation may also rest on runs that weren't added for it.", "Its runs, timed or not, include those on its pure end members."]}}